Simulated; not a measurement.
{"formula": "Sc2Pd3Cu3", "space_group": "Pmmm", "property": "electric field gradients and quadrupole couplings", "method": {"name": "r²SCAN", "program": "our DFT code", "known_error": "In our tests on 74 crystals, 83 quadrupole couplings of various elements lay typically 10% from the measured ones, and within 25% four times in five, though small ones can be far off."}, "notes": ["The gradients are for atoms at rest. Vzz is the tensor's principal value of largest size. A coupling is the size of eQVzz/h, for the isotope's tabulated quadrupole moment Q (Stone, IAEA, INDC(NDS)-0833, 2021). A site's number counts its element's sites in the structure's order."], "caution": "Some of these results are doubtful; see the notes after them.", "structure": {"cell": {"a": 3.954, "b": 3.991, "c": 7.519}, "sites": [["Sc", "2q", 0, 0, 0.2475], ["Pd", "1b", 0.5, 0, 0], ["Pd", "1e", 0, 0.5, 0], ["Pd", "1g", 0, 0.5, 0.5], ["Cu", "1d", 0.5, 0, 0.5], ["Cu", "2t", 0.5, 0.5, 0.2558]], "relaxed_in": "r²SCAN", "starting_structure": "a calculated one from the Alexandria database"}, "values": {"sites": {"Sc": {"Vzz_1e21_V_per_m2": 0.79, "asymmetry": 0.35, "isotope": "45Sc", "quadrupole_coupling_size_MHz": 4.21, "highest_NQR_line_MHz": 0.89}, "Pd1": {"Vzz_1e21_V_per_m2": -9.95, "asymmetry": 0.34, "isotope": "105Pd", "quadrupole_coupling_size_MHz": 159, "highest_NQR_line_MHz": 46.6}, "Pd2": {"Vzz_1e21_V_per_m2": -7.78, "asymmetry": 0.49, "isotope": "105Pd", "quadrupole_coupling_size_MHz": 124, "highest_NQR_line_MHz": 35.7}, "Pd3": {"Vzz_1e21_V_per_m2": -5.9, "asymmetry": 0.72, "isotope": "105Pd", "quadrupole_coupling_size_MHz": 94.1, "highest_NQR_line_MHz": 26.1}, "Cu1": {"Vzz_1e21_V_per_m2": -3.49, "asymmetry": 0.23, "Vzz_axis": "along b", "isotope": "63Cu", "quadrupole_coupling_size_MHz": 18.5, "highest_NQR_line_MHz": 9.35}, "Cu2": {"Vzz_1e21_V_per_m2": -2.32, "asymmetry": 0.56, "Vzz_axis": "along c", "isotope": "63Cu", "quadrupole_coupling_size_MHz": 12.3, "highest_NQR_line_MHz": 6.47}}}, "ground_state": {"method": "r²SCAN", "program": "our DFT code", "energy_above_hull_meV_per_atom": 90, "magnetic_order": "none"}, "notes_on_the_results": {"notes": ["By Löwdin's projections, Cu1's d orbitals hold 9.73 electrons, and dxy + dx²−y² − (dxz + dyz)/2 − dz² is −0.02, with z along the axis of Vzz; Cu2's d orbitals hold 9.73 electrons, and dxy + dx²−y² − (dxz + dyz)/2 − dz² is −0.02, with z along the axis of Vzz. These counts move charge from anions to cations, so they compare only between sites with like neighbours, and to about 0.03 electron. A positive imbalance makes Vzz more positive, but uneven p orbitals, which aren't counted, often outweigh it.", "The gradient at Pd1, Pd2 and Pd3 is what is left of large parts that cancel. In our repeats of gradients over 0.3 × 10²¹ V/m² that passed our other checks, our DFT code's and VASP's sizes differed by over a quarter at 3 of 36 sites of Pd and 12 of 55 of Pt.", "At Sc, Pd1, Pd2 and Pd3, a coarser mesh of k-points may change the gradient by up to a quarter, or by 0.04 × 10²¹ V/m² where it is small."]}, "run_times": {"this_property": ["Our DFT code, r²SCAN single point with electric field gradients, 2 runs (8 atoms): 18 s (1,584 k-points) and 48 s (3,366 k-points) on 16 vCPUs.", "Our DFT code, r²SCAN single point (8 atoms, 800 k-points): 43 s on 4 vCPUs (AMD EPYC).", "Together these used 20 vCPU-minutes."]}}